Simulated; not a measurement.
{"formula": "NaAlGe", "space_group": "P4/nmm", "property": "relaxed structure and ground state", "method": {"name": "vdW-DF-cx", "program": "VASP 6.6.1", "in_general": "The crystal is relaxed with density functional theory in VASP, a plane-wave PAW code, using vdW-DF-cx, a nonlocal van der Waals functional, with spin. DFT starts from a learned potential's guess (PET-MAD or PET-OMat) where that lies near the starting structure, and from the starting structure too where the guess goes far. A few collinear magnetic orders are tried wherever a moment survives, and the relaxation keeps the starting symmetry unless such an order lowers it. All this is at 0 K, for perfectly ordered crystals, without zero-point energy, spin–orbit coupling or a Hubbard U. VASP gives the energies, forces and stresses, and our own optimiser moves the atoms and the cell, with the stress corrected for the finite cutoff."}, "values": {"volume_Å3_per_atom": 21.31, "density_g_per_cm3": 3.18, "formation_energy_eV_per_atom": -0.21, "band_gap_eV": 0.0, "magnetic_order": "none"}, "structure": {"origin_choice": 2, "cell": {"a": 4.158, "c": 7.393}, "sites": [["Na", "2c", 0.25, 0.25, 0.3614], ["Al", "2a", 0.75, 0.25, 0], ["Ge", "2c", 0.25, 0.25, 0.7855]], "relaxed_in": "vdW-DF-cx", "starting_structure": "a measured one from the Crystallography Open Database", "before_relaxation": {"space_group": "P4/nmm", "origin_choice": 2, "cell": {"a": 4.164, "c": 7.427}, "sites": [["Na", "2c", 0.25, 0.25, 0.382], ["Al", "2a", 0.75, 0.25, 0], ["Ge", "2c", 0.25, 0.25, 0.783]]}}, "measured": ["Measured at an unlisted temperature: a = 4.164 Å and c = 7.427 Å (Zeitschrift für Naturforschung B 34, 352, 1979; COD 7221266). The relaxed volume is 0.7% smaller. In the measured cell, the relaxed fractional coordinates put every atom within 0.16 Å of its measured place. One Na atom's 4 nearest Na in the measured crystal lie at a mean of 3.43 Å, and in the relaxed one the same atoms lie at a mean of 3.58 Å. One Na atom's 4 nearest Al in the measured crystal lie at a mean of 3.52 Å, and in the relaxed one the same atoms lie at a mean of 3.39 Å. Either the calculation or the measurement may be at fault, since published coordinates are often much less sure than the cell."], "notes_on_the_results": {"notes": ["Relaxed NaAlGe: space group P4/nmm, 6 atoms in the primitive cell, 21.31 Å³ per atom, 3.18 g/cm³", "Neighbours: Na has 5 Ge (4 at 3.13 and 1 at 3.14 Å), 4 Al at 3.39 Å and 4 Na at 3.58 Å. Al has 4 Ge at 2.61 Å, 4 Al at 2.94 Å and 4 Na at 3.39 Å. Ge has 4 Al at 2.61 Å and 5 Na (4 at 3.13 and 1 at 3.14 Å).", "DFT ends in this structure both from the starting structure and from a learned potential's guess.", "Formation energy: −0.210 eV per atom, from bcc Na (space group Im-3m), fcc Al (space group Fm-3m) and Ge (space group Fd-3m).", "Magnetism: no moments survive from a start with parallel spins.", "Band gap (vdW-DF-cx): none, as the valence and conduction bands overlap, by at least 0.26 eV. The density of states at the Fermi level, averaged over about 0.1 eV, is 0.16 per eV per atom."]}, "run_times": {"this_calculation": ["VASP, vdW-DF-cx single point, 3 runs (6 atoms): from 21 s to 3.2 min (both of those: 36 k-points, spin-polarised, light settings) on 16 vCPUs, summing to 4.3 min.", "The learned potential PET-OMat, finite-difference Hessian to precondition DFT's relaxation, 3 runs (6 atoms): 7 to 10 s each on 4 vCPUs (Intel Xeon), summing to 25 s.", "VASP, vdW-DF-cx relaxation, 3 runs (6 atoms): from 58 s (75 k-points, 4 steps) to 1.7 min (384 k-points, 3 steps) on 16 vCPUs, summing to 3.7 min.", "VASP, vdW-DF-cx single point with band energies (6 atoms, 384 k-points, bands at 434 k-points): 2.1 min on 16 vCPUs (AMD EPYC).", "Together these used 2.7 vCPU-hours."]}}